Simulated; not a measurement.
{"material": "La(111) on Zr-ended ZrB₂(0001) (aluminium diboride structure)", "family": "metal films on borides", "design": {"metal": "La(111)", "substrate": "ZrB2(0001):Zr"}, "interface": "La(111) on Zr-ended ZrB₂(0001) (aluminium diboride structure)", "metal_structure": "fcc", "model": "A clean film on a clean face, at 0 K. It is strained to a common cell with at least six of its atoms to a layer, and never to a smaller one or a multiple of that, even where the two lattices match, so it usually meets the face at many different sites. The work of adhesion is the work to part them, or twice the metal's surface energy if that is less. The contact angle follows from it by the Young–Dupré equation.", "method": "r²SCAN+rVV10 with PAW, in the DFT code. The learned potential PET-MAD searched for the face's reconstruction and the film's placing, and DFT relaxed the lowest that it found, with the ceramic's lower half held and the film's outer layers rigid. There is no dipole correction. Each material's crystal, the ceramic's surface energy and the metal's were calculated once beforehand, and aren't among this design's timed runs. The crystals are from the DFT code, and a surface energy whose method isn't given above is from the DFT code.", "check_against_measurements": {"summary": "The work of adhesion was compared with published wetting, mostly read at second hand (Samsonov 1973, Passerone 2006 and 2007, and others). Nearly all is of liquid drops, whose works were divided by 0.78, the median ratio of the liquids' measured tensions to the calculated surface energies. On 18 pairs, changes were 1.21 J/m² off, against 1.36 for predicting none. All 18 were calculated to wet fully, though 13 were measured at over 90°, perhaps on oxidised faces. Each value is then twice the metal's surface energy, whatever the substrate. With one disputed pair, Cu on TiB₂, the method is no better than predicting no change. The height is unchecked. Those pairs are all on TiB₂, ZrB₂ and HfB₂, so the other borides are unchecked, as are films of Sb, Bi and compounds.", "properties": {"work of adhesion": {"bar": "missed, with an error in a change of 1.21 J/m² where at most 0.45 was allowed, and 55% of signs right where 80% were needed", "least_change_taken_as_resolved": "1.3 J/m²"}}}, "work_of_adhesion_J_per_m2": null, "work_to_part_J_per_m2": null, "work_to_part_before_sides_relax_J_per_m2": null, "work_to_part_by_PET_MAD_J_per_m2": null, "given_back_as_sides_relax_J_per_m2": null, "contact_angle_degrees": null, "metal_surface_energy_J_per_m2": 0.85, "ceramic_surface_energy_mean_of_both_faces_J_per_m2": 4.35, "first_layer_above_highest_ceramic_atom_angstrom": 3.05, "first_layer_to_nearest_ceramic_atom": {"La–B": {"least_angstrom": 4.76, "mean_angstrom": 4.85, "film_atoms": 7, "film_atoms_near_the_least": 7, "near_means_within_angstrom": 0.35}, "La–Zr": {"least_angstrom": 3.17, "mean_angstrom": 3.29, "film_atoms": 7, "film_atoms_near_the_least": 7, "near_means_within_angstrom": 0.35}}, "in_the_top_angstrom_of_a_cell_of_the_bare_face": "1 Zr", "area_angstrom2": 78.0, "film_principal_strains": [-0.03, -0.03], "angle_as_laid_between_film_shortest_in_plane_bond_and_face_shortest_repeat_degrees": 19.1, "k_mesh": [3, 3, 1], "structure_relaxed_by_PET_MAD": {"cell_angstrom": [[9.492, 0.0, 0.0], [-4.746, 8.22, 0.0], [0.0, 0.0, 31.945]], "elements": ["B", "B", "B", "B", "B", "B", "B", "B", "B", "B", "B", "B", "B", "B", "B", "B", "B", "B", "Zr", "Zr", "Zr", "Zr", "Zr", "Zr", "Zr", "Zr", "Zr", "B", "B", "B", "B", "B", "B", "B", "B", "B", "B", "B", "B", "B", "B", "B", "B", "B", "B", "Zr", "Zr", "Zr", "Zr", "Zr", "Zr", "Zr", "Zr", "Zr", "B", "B", "B", "B", "B", "B", "B", "B", "B", "B", "B", "B", "B", "B", "B", "B", "B", "B", "Zr", "Zr", "Zr", "Zr", "Zr", "Zr", "Zr", "Zr", "Zr", "La", "La", "La", "La", "La", "La", "La", "La", "La", "La", "La", "La", "La", "La", "La", "La", "La", "La", "La", "La", "La", "La", "La", "La", "La", "La", "La", "La"], "positions_angstrom": [[0.001, 1.827, 5.5], [-1.581, 4.567, 5.5], [-3.163, 7.307, 5.5], [3.165, 1.827, 5.5], [1.583, 4.567, 5.5], [0.001, 7.307, 5.5], [6.329, 1.827, 5.5], [4.747, 4.567, 5.5], [3.165, 7.307, 5.5], [1.581, 0.914, 5.5], [-0.001, 3.654, 5.5], [-1.583, 6.394, 5.5], [4.745, 0.914, 5.5], [3.163, 3.654, 5.5], [1.581, 6.394, 5.5], [7.909, 0.914, 5.5], [6.327, 3.654, 5.5], [4.745, 6.394, 5.5], [0.0, 0.0, 7.142], [-1.582, 2.74, 7.142], [-3.164, 5.48, 7.142], [3.164, 0.0, 7.142], [1.582, 2.74, 7.142], [0.0, 5.48, 7.142], [6.328, 0.0, 7.142], [4.746, 2.74, 7.142], [3.164, 5.48, 7.142], [0.0, 1.827, 8.954], [-1.582, 4.567, 8.954], [-3.164, 7.307, 8.954], [3.164, 1.827, 8.954], [1.582, 4.567, 8.954], [-0.0, 7.307, 8.954], [6.328, 1.827, 8.954], [4.746, 4.567, 8.954], [3.164, 7.307, 8.954], [1.582, 0.913, 8.954], [0.0, 3.653, 8.954], [-1.582, 6.393, 8.954], [4.746, 0.913, 8.954], [3.164, 3.653, 8.954], [1.582, 6.393, 8.954], [7.91, 0.913, 8.954], [6.328, 3.653, 8.954], [4.746, 6.393, 8.954], [-0.001, 0.004, 10.731], [-1.581, 2.742, 10.73], [-3.166, 5.48, 10.729], [3.164, 0.002, 10.732], [1.585, 2.742, 10.731], [0.002, 5.48, 10.73], [6.328, 0.002, 10.732], [4.746, 2.74, 10.731], [3.164, 5.482, 10.731], [0.006, 1.838, 12.506], [-1.583, 4.569, 12.503], [-3.171, 7.309, 12.499], [3.168, 1.823, 12.508], [1.589, 4.569, 12.51], [0.001, 7.304, 12.504], [6.33, 1.828, 12.511], [4.742, 4.566, 12.506], [3.163, 7.313, 12.508], [1.584, 0.919, 12.504], [0.007, 3.655, 12.507], [-1.585, 6.388, 12.497], [4.745, 0.912, 12.507], [3.172, 3.655, 12.511], [1.584, 6.396, 12.509], [7.908, 0.923, 12.508], [6.328, 3.653, 12.506], [4.742, 6.402, 12.503], [9.484, 0.048, 14.217], [7.924, 2.762, 14.233], [6.294, 5.481, 14.216], [3.148, -0.052, 14.219], [1.623, 2.75, 14.232], [0.001, 5.467, 14.23], [6.321, -0.005, 14.239], [4.761, 2.72, 14.236], [3.176, 5.498, 14.24], [7.592, 5.202, 17.206], [4.068, 3.889, 17.392], [9.832, 2.766, 17.35], [5.096, 7.165, 17.279], [10.784, 6.295, 17.311], [2.277, 9.514, 17.333], [8.21, 9.001, 17.208], [9.972, 5.052, 20.266], [6.676, 3.9, 20.093], [12.515, 2.954, 20.194], [7.423, 7.427, 20.224], [3.84, 6.422, 20.088], [4.603, 9.548, 20.257], [10.392, 8.799, 20.206], [11.811, 4.571, 23.426], [8.421, 3.397, 23.426], [5.031, 2.222, 23.426], [9.099, 6.92, 23.426], [5.709, 5.745, 23.426], [6.387, 9.268, 23.426], [2.997, 8.094, 23.426], [7.743, 5.354, 26.445], [4.353, 4.18, 26.445], [10.455, 3.005, 26.445], [5.031, 7.703, 26.445], [11.133, 6.528, 26.445], [2.319, 10.051, 26.445], [8.421, 8.877, 26.445]]}, "structure_relaxed_by_DFT": {"cell_angstrom": [[9.492, 0.0, 0.0], [-4.746, 8.22, 0.0], [0.0, 0.0, 31.945]], "elements": ["B", "B", "B", "B", "B", "B", "B", "B", "B", "B", "B", "B", "B", "B", "B", "B", "B", "B", "Zr", "Zr", "Zr", "Zr", "Zr", "Zr", "Zr", "Zr", "Zr", "B", "B", "B", "B", "B", "B", "B", "B", "B", "B", "B", "B", "B", "B", "B", "B", "B", "B", "Zr", "Zr", "Zr", "Zr", "Zr", "Zr", "Zr", "Zr", "Zr", "B", "B", "B", "B", "B", "B", "B", "B", "B", "B", "B", "B", "B", "B", "B", "B", "B", "B", "Zr", "Zr", "Zr", "Zr", "Zr", "Zr", "Zr", "Zr", "Zr", "La", "La", "La", "La", "La", "La", "La", "La", "La", "La", "La", "La", "La", "La", "La", "La", "La", "La", "La", "La", "La", "La", "La", "La", "La", "La", "La", "La"], "positions_angstrom": [[0.001, 1.827, 5.5], [-1.581, 4.567, 5.5], [-3.163, 7.307, 5.5], [3.165, 1.827, 5.5], [1.583, 4.567, 5.5], [0.001, 7.307, 5.5], [6.329, 1.827, 5.5], [4.747, 4.567, 5.5], [3.165, 7.307, 5.5], [1.581, 0.914, 5.5], [-0.001, 3.654, 5.5], [-1.583, 6.394, 5.5], [4.745, 0.914, 5.5], [3.163, 3.654, 5.5], [1.581, 6.394, 5.5], [7.909, 0.914, 5.5], [6.327, 3.654, 5.5], [4.745, 6.394, 5.5], [0.0, 0.0, 7.142], [-1.582, 2.74, 7.142], [-3.164, 5.48, 7.142], [3.164, 0.0, 7.142], [1.582, 2.74, 7.142], [0.0, 5.48, 7.142], [6.328, 0.0, 7.142], [4.746, 2.74, 7.142], [3.164, 5.48, 7.142], [0.0, 1.827, 8.954], [-1.582, 4.567, 8.954], [-3.164, 7.307, 8.954], [3.164, 1.827, 8.954], [1.582, 4.567, 8.954], [0.0, 7.307, 8.954], [6.328, 1.827, 8.954], [4.746, 4.567, 8.954], [3.164, 7.307, 8.954], [1.582, 0.913, 8.954], [0.0, 3.653, 8.954], [-1.582, 6.393, 8.954], [4.746, 0.913, 8.954], [3.164, 3.653, 8.954], [1.582, 6.393, 8.954], [7.91, 0.913, 8.954], [6.328, 3.653, 8.954], [4.746, 6.393, 8.954], [-0.001, 0.001, 10.737], [-1.581, 2.741, 10.736], [-3.165, 5.48, 10.736], [3.164, -0.001, 10.736], [1.583, 2.741, 10.737], [0.0, 5.48, 10.736], [6.328, -0.0, 10.736], [4.746, 2.739, 10.736], [3.164, 5.48, 10.736], [0.001, 1.83, 12.507], [-1.582, 4.568, 12.508], [-3.167, 7.307, 12.505], [3.165, 1.825, 12.506], [1.584, 4.569, 12.511], [0.002, 7.304, 12.51], [6.33, 1.827, 12.508], [4.745, 4.566, 12.508], [3.162, 7.307, 12.511], [1.582, 0.914, 12.501], [0.002, 3.655, 12.509], [-1.583, 6.391, 12.508], [4.747, 0.911, 12.507], [3.167, 3.654, 12.509], [1.582, 6.393, 12.51], [7.908, 0.916, 12.509], [6.328, 3.654, 12.511], [4.744, 6.394, 12.508], [9.481, 0.018, 14.196], [7.916, 2.757, 14.217], [6.308, 5.48, 14.211], [3.156, -0.018, 14.193], [1.603, 2.742, 14.199], [-0.003, 5.479, 14.22], [6.328, -0.0, 14.219], [4.758, 2.725, 14.211], [3.166, 5.48, 14.223], [7.542, 5.201, 17.254], [4.269, 3.916, 17.254], [10.3, 2.907, 17.299], [4.877, 7.498, 17.294], [11.014, 6.358, 17.268], [2.264, 9.937, 17.259], [8.36, 8.696, 17.29], [9.707, 4.82, 20.34], [6.278, 3.649, 20.148], [12.381, 2.48, 20.218], [6.98, 7.119, 20.201], [3.531, 6.004, 20.355], [4.205, 9.467, 20.197], [10.348, 8.288, 20.334], [11.703, 4.411, 23.338], [8.313, 3.236, 23.338], [4.923, 2.062, 23.338], [8.991, 6.759, 23.338], [5.601, 5.585, 23.338], [6.279, 9.108, 23.338], [2.889, 7.934, 23.338], [7.635, 5.194, 26.358], [4.245, 4.019, 26.358], [10.347, 2.845, 26.358], [4.923, 7.542, 26.358], [11.025, 6.368, 26.358], [2.211, 9.891, 26.358], [8.313, 8.717, 26.358]]}, "notes_on_the_results": {"why_null": "Values of work_of_adhesion_J_per_m2, work_to_part_J_per_m2, work_to_part_before_sides_relax_J_per_m2, work_to_part_by_PET_MAD_J_per_m2, given_back_as_sides_relax_J_per_m2 and contact_angle_degrees that aren't known to be sound are left out."}, "run_times": ["search of a film's placings with PET-MAD (109 atoms): 91 s on 16 vCPUs (AMD EPYC).", "r²SCAN+rVV10 relaxation of a slab, 5 runs (28 to 109 atoms): 79 to 612 s each on 16 vCPUs (AMD EPYC, Intel Xeon).", "r²SCAN+rVV10 relaxation of a joined cell (109 atoms): 170 s on 16 vCPUs (AMD EPYC).", "r²SCAN+rVV10 relaxation of a bare slab, 2 runs (81 atoms): 40 to 62 s each on 16 vCPUs (AMD EPYC).", "r²SCAN+rVV10 relaxation of a bare film in the DFT code, 2 runs (28 atoms): 49 to 172 s each on 16 vCPUs (AMD EPYC, Intel Xeon)."]}